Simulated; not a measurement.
{"formula": "Sr2Mg4Sn3Ge", "space_group": "P-4m2", "property": "orbital make-up of the electronic states", "method": {"name": "r²SCAN, with Löwdin's projections of the states", "program": "our DFT code", "known_error": "In our tests on 61 crystals, our DFT code and VASP agreed within 0.05 eV on a centre and 1 point on a share nine times in ten, but another choice of orbitals often changes a share by 10 to 60% of itself, and typically moves a centre by 0.1 eV, or by 0.3 for an early metal's d and 0.7 for a metal's p."}, "notes": ["Our DFT code projects the states on free atoms' orbitals, made orthogonal by Löwdin's method, and our own script averages over energy, so counts and shares are approximate.", "A shell's centre is the mean energy of the middle 80% of its filled states, over all its element's atoms, and its marks are the means around their 10% and 90% points. Its count includes its share of the bonds, so a formally empty shell has one too.", "Energies are from the Fermi level, and states are counted down to −17 eV. A shell may have gaps between its marks, so its centre is a mean and needn't be a level. Weight in a distant band can pull a mark far out, and the centre too.", "Densities of states are of both spins, and are converged to about 5%, except beside narrow peaks and in dips. Those at the Fermi level are averaged over about 0.1 eV, so beside a steep edge they take in its tail.", "The rest of the states lies in shells that aren't named, such as most elements' outer s, or in no orbital, as between the atoms. Most metals' empty p shells aren't projected on, so their neighbours' counts and shares take in part of that weight.", "The empty d shell of Sr is projected on for the shares, and not for the counts.", "The d shell of Sr is wide enough to take in part of the neighbours' states, so its weight at the Fermi level can be too high.", "These states are calculated without spin–orbit coupling, which would split Sn 5p."], "values": {"filled_shells": {"Sn 5s": {"electrons_per_atom": 1.7, "centre_eV": -7.31, "lower_mark_eV": -8.5, "upper_mark_eV": -4.0}, "Sn 5p": {"electrons_per_atom": 4.2, "centre_eV": -1.99, "lower_mark_eV": -3.9, "upper_mark_eV": -0.6}, "Ge 4s": {"electrons_per_atom": 1.8, "centre_eV": -8.09, "lower_mark_eV": -9.7, "upper_mark_eV": -3.4}, "Ge 4p": {"electrons_per_atom": 3.5, "centre_eV": -2.3, "lower_mark_eV": -5.3, "upper_mark_eV": -0.7}}, "states_at_the_fermi_level_per_eV_per_atom": 0.24, "mean_states_per_eV_per_atom_in_ranges_from_the_fermi_level": {"−1.5 to 0 eV": 0.49, "−0.3 to 0 eV": 0.23, "0 to 0.3 eV": 0.2, "0 to 1.5 eV": 0.23}, "shares_at_the_fermi_level_percent": {"Sn 5p": 58, "Ge 4p": 18, "Sr 4d": 13, "Sn 5s": 3, "Ge 4s": 3, "the rest": 6}, "states_at_the_fermi_level_per_eV_per_atom_of_its_element": {"Sr 4d": 0.15, "Sn 5s": 0.022, "Sn 5p": 0.47, "Ge 4s": 0.063, "Ge 4p": 0.45}}, "structure": {"cell": {"a": 4.732, "c": 12.025}, "sites": [["Sr", "2g", 0, 0.5, 0.2598], ["Mg", "1a", 0, 0, 0], ["Mg", "1b", 0.5, 0.5, 0], ["Mg", "2g", 0, 0.5, 0.6283], ["Sn", "1c", 0.5, 0.5, 0.5], ["Sn", "2g", 0, 0.5, 0.8581], ["Ge", "1d", 0, 0, 0.5]], "relaxed_in": "r²SCAN", "starting_structure": "a calculated one from the Alexandria database"}, "ground_state": {"method": "r²SCAN", "program": "our DFT code", "energy_above_hull_meV_per_atom": 53, "magnetic_order": "none"}, "notes_on_the_results": {"notes": ["Within 1.5 eV of the Fermi level the density of states, per eV and atom and averaged over about 0.1 eV, is highest (0.72) at −1.40 eV. It stays above half of that from −2.98 to −0.43 eV, which reaches beyond those 1.5 eV. Within 1.5 eV of the Fermi level it is lowest (0.093) at +0.55 eV."]}, "run_times": {"this_property": ["Our DFT code, r²SCAN single point with density of states, 2 runs (10 atoms, 192 k-points, 1,176-point k-mesh for the density of states): 29 to 36 s each on 16 vCPUs (AMD EPYC).", "Of these, the runs added for the analysis of the shells (methods run: r²SCAN) used 9.6 vCPU-minutes.", "Of these, the runs added for the analysis of the Fermi level (methods run: r²SCAN) used 7.7 vCPU-minutes.", "A calculation may also rest on runs that weren't added for it."]}}